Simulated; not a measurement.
{"formula": "Mg2Bi", "space_group": "P4/nmm", "property": "orbital make-up of the electronic states", "method": {"name": "r²SCAN+rVV10, with Löwdin's projections of the states", "program": "our DFT code", "known_error": "In our tests on 61 crystals, our DFT code and VASP agreed within 0.05 eV on a centre and 1 point on a share nine times in ten, but another choice of orbitals often changes a share by 10 to 60% of itself, and typically moves a centre by 0.1 eV, or by 0.3 for an early metal's d and 0.7 for a metal's p."}, "notes": ["Our DFT code projects the states on free atoms' orbitals, made orthogonal by Löwdin's method, and our own script averages over energy, so counts and shares are approximate.", "A shell's centre is the mean energy of the middle 80% of its filled states, over all its element's atoms, and its marks are the means around their 10% and 90% points. Its count includes its share of the bonds, so a formally empty shell has one too.", "Energies are from the Fermi level, and states are counted down to −17 eV. A shell may have gaps between its marks, so its centre is a mean and needn't be a level. Weight in a distant band can pull a mark far out, and the centre too.", "Densities of states are of both spins, and are converged to about 5%, except beside narrow peaks and in dips. Those at the Fermi level are averaged over about 0.1 eV, so beside a steep edge they take in its tail.", "These states are calculated without spin–orbit coupling, which would split Bi 6p."], "caution": "Some of these results are doubtful; see the notes after them.", "values": {"filled_shells": {"Bi 6s": {"electrons_per_atom": 1.9, "centre_eV": -11.77, "lower_mark_eV": -12.2, "upper_mark_eV": -8.4}, "Bi 6p": {"electrons_per_atom": 4.6, "centre_eV": -3.4, "lower_mark_eV": -5.5, "upper_mark_eV": -1.6}}, "states_at_the_fermi_level_per_eV_per_atom": 0.41, "mean_states_per_eV_per_atom_in_ranges_from_the_fermi_level": {"−1.5 to 0 eV": 0.23, "−0.3 to 0 eV": 0.38, "0 to 0.3 eV": 0.42, "0 to 1.5 eV": 0.45}, "shares_at_the_fermi_level_percent": {"Bi 6p": 24, "Bi 6s": 4, "the rest": 72}, "states_at_the_fermi_level_per_eV_per_atom_of_its_element": {"Bi 6s": 0.049, "Bi 6p": 0.3}}, "structure": {"origin_choice": 2, "cell": {"a": 4.53, "c": 7.43}, "sites": [["Mg", "2a", 0.75, 0.25, 0], ["Mg", "2c", 0.25, 0.25, 0.3195], ["Bi", "2c", 0.25, 0.25, 0.7238]], "relaxed_in": "r²SCAN+rVV10", "starting_structure": "a calculated one from the Alexandria database"}, "ground_state": {"method": "r²SCAN+rVV10", "program": "our DFT code", "energy_above_hull_meV_per_atom": 91, "magnetic_order": "none"}, "notes_on_the_results": {"notes": ["Within 1.5 eV of the Fermi level the density of states, per eV and atom and averaged over about 0.1 eV, is highest (0.50) at the upper end of that range. Within 1.5 eV of the Fermi level it is lowest (0.12) at −1.10 eV.", "The rest of the states lies in shells that aren't named, such as most elements' outer s, or in no orbital, as between the atoms. At the Fermi level it is so large that the named shells are a poor description. Most metals' empty p shells aren't projected on, so their neighbours' counts and shares take in part of that weight.", "The remaining notes are on the crystal's structure and ground state.", "Another structure of this formula, one built by analogy with a form of Ca₂Bi, in space group I4/mmm, lies 52 meV per atom below the crystal."]}, "run_times": {"this_property": ["Our DFT code, r²SCAN+rVV10 single point with density of states (6 atoms, 320 k-points, 2,025-point k-mesh for the density of states): 5 s on 16 vCPUs (AMD EPYC)."]}}